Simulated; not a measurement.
{"formula": "Eu2TiO5", "space_group": "Pnma", "property": "relaxed structure and formation energy", "method": {"name": "r²SCAN", "program": "dft", "known_error": "On oxides and halides in our tests, it missed measured formation enthalpies by 0.07 eV per atom and volumes by 1% on average. Its competing phases and elements may have used one too. Put on one zero, their energies agreed within 0.13 meV per atom in nine of ten, but about one magnetic run in fifty ended in another state."}, "notes": ["A learned potential took the relaxation's first steps, and DFT finished it. No distortion of lower symmetry was looked for, except any that an order of spins or orbitals brings, so the crystal may be unstable against one.", "The hull is built from a list of measured and predicted phases of these elements, in the same method. Most of those were relaxed by a learned potential and then loosely by DFT, which in a few left the potential's cell as it was.", "In our tests the cohesive energies of 22 transition metals missed by 0.4 eV per atom on average, and a compound carries its elements' errors in proportion.", "A label such as Eu1 counts that element's sites, in the structure's order.", "Our list of phases has no other structure of this formula, so none was compared.", "r²SCAN puts Eu's filled 4f levels too high, which narrows the gap of a compound of divalent Eu or closes it, and its volume can be 5% too small. It also binds trivalent Eu too weakly, by about 0.6 eV for each Eu atom beyond its usual error, in our test against measurement.", "Beside the open 4f shell of trivalent Ce, Eu or Yb, the gap in r²SCAN usually opens at the 4f levels, and was 4 to 8 times too narrow in our tests on five oxides.", "r²SCAN can choose the wrong magnetic order, or give one to a crystal that really has none."], "caution": "Some of these results are doubtful; see the notes after them.", "structure": {"cell": {"a": 10.603, "b": 3.778, "c": 11.25}, "sites": [["Eu", "4c", 0.1066, 0.25, 0.2197], ["Eu", "4c", 0.1355, 0.25, 0.5604], ["Ti", "4c", 0.1833, 0.25, 0.8777], ["O", "4c", 0.021, 0.25, 0.8394], ["O", "4c", 0.2267, 0.25, 0.0414], ["O", "4c", 0.2681, 0.25, 0.7295], ["O", "4c", 0.2639, 0.25, 0.3813], ["O", "4c", 0.4932, 0.25, 0.1033]], "relaxed_in": "r²SCAN", "before_relaxation": {"source": "a measured one from the Crystallography Open Database", "space_group": "Pnma", "cell": {"a": 10.536, "b": 3.777, "c": 11.3}, "sites": [["Eu", "4c", 0.1092, 0.25, 0.2209], ["Eu", "4c", 0.1366, 0.25, 0.5582], ["Ti", "4c", 0.1815, 0.25, 0.8775], ["O", "4c", 0.0172, 0.25, 0.8397], ["O", "4c", 0.2245, 0.25, 0.0406], ["O", "4c", 0.2631, 0.25, 0.7326], ["O", "4c", 0.267, 0.25, 0.382], ["O", "4c", 0.494, 0.25, 0.1065]]}}, "values": {"formation_energy_eV_per_atom": -3.311, "energy_above_hull_meV_per_atom": 0, "cohesive_energy_eV_per_atom": 6.22, "band_gap_eV": 0.35, "gap_is_direct": true, "least_direct_gap_eV": 0.35, "density_g_per_cm3": 6.36, "volume_Å3_per_atom": 14.08, "magnetic_order": "ferromagnetic", "kind_of_order_is_decided_in_this_method": true, "net_moment_μB_per_formula_unit": 12.0, "dimensions_of_bonding": 3, "is_polar": false, "nearest_neighbours_Å": {"Ti–O": 1.77, "Eu–O": 2.31}, "neighbours": {"Eu1 and Eu2": "7 O at 2.31 to 2.47 Å", "Ti": "5 O at 1.77 to 1.97 Å [TiO₅ square pyramid]", "O1": "1 Ti at 1.77 Å and 2 Eu at 2.42 Å", "O2 and O3": "1 Ti at 1.89 to 1.90 Å and 3 Eu at 2.31 to 2.40 Å", "O4": "2 Ti at 1.97 Å (147° apart) and 2 Eu at 2.43 and 2.47 Å", "O5": "4 Eu (1 at 2.33 and 3 at 2.38 Å)"}, "shortest_distances_of_other_pairs_Å": {"Eu–Ti": 3.39, "Eu–Eu": 3.7, "Ti–Ti": 3.78}, "lowest_mixture_of_other_formulas": [{"formula": "Eu2Ti2O7", "space_group": "Fd-3m", "share_of_atoms": 0.688, "formation_energy_eV_per_atom": -3.344, "structure_is_from": "the Materials Project"}, {"formula": "Eu2O3", "space_group": "Ia-3", "share_of_atoms": 0.312, "formation_energy_eV_per_atom": -3.137}], "energy_above_that_mixture_meV_per_atom": -32}, "measured": ["Measured at an unlisted temperature: a = 10.536 Å, b = 3.777 Å and c = 11.300 Å (Müller-Buschbaum and Werner, Journal of Alloys and Compounds, 1994; COD 2002715). The relaxed volume is 0.2% larger. In the measured cell, the relaxed fractional coordinates put every atom within 0.07 Å of its measured place.", "Measured: volume 14.05 Å³/atom (diffraction)."], "notes_on_the_results": {"notes": ["Through its 7 O, Eu1 shares edges with 5 Eu and 2 Ti, and corners with 2 Eu and 3 Ti. Through its 7 O, Eu2 shares edges with 7 Eu and 2 Ti, and corners with 2 Eu and 1 Ti. Through its 5 O, Ti shares edges with 4 Eu, and corners with 4 Eu and 2 Ti (Ti–O–Ti 147°).", "The formation energy is relative to distorted bcc Eu (antiferromagnetic in r²SCAN), ω-Ti (lower in r²SCAN than its usual form) and O₂ molecules.", "The relaxed crystal is itself among the listed phases, one from the Materials Project, and the Materials Project or the COD lists a sample in its space group.", "Its Eu has a moment of about 6 μB, which marks it as trivalent, or nearly so. The real trivalent ion has no moment in its ground state, since its orbital moment, which is left out here, cancels its spin. r²SCAN also puts its one empty majority-spin 4f level at or just above the Fermi level, which closes any real gap or makes it far too narrow.", "The band gap is direct, at Γ. Both edges of the gap belong to the majority spin."]}, "run_times": {"relaxation_and_ground_state": ["The learned potential PET-OMat, first guess at the structure, which DFT may not use (32 atoms): 12 s on 4 vCPUs (AMD EPYC).", "r²SCAN single point (32 atoms, 24 k-points, spin-polarised): 43 s on 4 vCPUs (AMD EPYC).", "r²SCAN single point, 61 runs (spin-polarised): from 17 s (32 atoms, 40 k-points, light settings) to 3.8 min (128 atoms, 24 k-points) on 16 vCPUs (AMD EPYC), summing to 43 min.", "r²SCAN relaxation (32 atoms, 40 k-points, spin-polarised, 5 steps): 43 s on 16 vCPUs (AMD EPYC).", "r²SCAN single point with band energies, 2 runs (32 atoms, 96 k-points, spin-polarised): 37 s (bands at 4 k-points) and 73 s (bands at 88 k-points) on 16 vCPUs (AMD EPYC).", "Together these used 12 vCPU-hours."]}}